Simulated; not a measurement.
{"formula": "La2InGaO6", "space_group": "P2_1/c", "property": "lattice thermal conductivity", "of": {"temperature_K": 300}, "method": {"name": "the phonons' Boltzmann equation with three-phonon, four-phonon and isotope scattering, and wave-like tunnelling between branches, on forces from r²SCAN", "program": "The DFT code, phono3py 4.13 and FourPhonon 1.3, with our own scripts for the force constants", "known_error": "In our test of r²SCAN near 300 K on 44 crystals that are bonded in three dimensions, it lay typically 13% above single crystals' measured values and 50% above polycrystals', and one in ten was off by a factor of 2."}, "notes": ["In and Ga are ordered here on sites with like surroundings, over which a real sample may mix them at random. The conductivity is the ordered model's. Scattering by disorder is left out, so the disordered alloy's may be several times lower, above all where it mixes unlike masses.", "The conductivity is a mean over directions, for the perfect lattice as it is at 0 K, whether or not that survives to this temperature.", "The force constants were fitted to the forces in 70 randomly displaced supercells, with Born charges found by perturbation theory with r²SCAN.", "The strongest bonds set the cubic forces' share, which says little of a loosely held atom.", "The carriers' medians are weighted by the heat that each mode carries, and that of the free path needn't be the product of the other two. These medians follow whichever modes still carry the heat, so more scattering can raise them.", "Branches are counted from the lowest at each wavevector.", "The phonons' mesh has 405 wavevectors, and a listed mode's share of the heat is that of all its equivalent wavevectors together. The modes nearest Γ also stand for the longer waves that the mesh misses, so their shares, and those of the lowest frequencies, depend on the mesh.", "Tunnelling between branches is in the conductivity, and is left out of the shares of the heat and of the medians.", "Wavevectors q are in the reciprocal axes of the conventional cell.", "The remaining notes are on the crystal's structure and ground state.", "The gap in r²SCAN is typically 20 to 30% too narrow, by our tests."], "structure": {"cell": {"a": 5.632, "b": 5.736, "c": 9.779, "beta": 124.8}, "sites": [["La", "4e", 0.2616, 0.0436, 0.7503], ["In", "2a", 0, 0, 0], ["Ga", "2d", 0.5, 0, 0.5], ["O", "4e", 0.1682, 0.0275, 0.2604], ["O", "4e", 0.2652, 0.6973, 0.048], ["O", "4e", 0.3551, 0.216, 0.051]], "relaxed_in": "r²SCAN", "starting_structure": "a calculated one from the Alexandria database"}, "values": {"conductivity_W_per_m_K": 4.3, "conductivity_by_axis_W_per_m_K": {"a": 4.6, "b": 3.8, "c": 4.5}, "isotopically_pure_conductivity_W_per_m_K": 4.3, "conductivity_in_100_nm_grains_W_per_m_K": 3.0, "conductivity_by_axis_within_one_100_nm_grain_W_per_m_K": {"a": 3.1, "b": 2.7, "c": 3.1}, "frequency_below_which_heat_is_carried_in_100_nm_grains_cm-1": {"50%": 68, "90%": 263}, "percent_of_heat_by_the_lowest_three_branches_in_100_nm_grains": 59, "lattice_thermal_diffusivity_mm2_per_s": 1.6, "isochoric_heat_capacity_MJ_per_m3_K": 2.63, "heat_carriers": {"median_free_path_nm": 38, "median_speed_km_per_s": 2.9, "median_lifetime_ps": 14, "percent_of_heat_capacity_that_carries_half_the_heat": 0.46}, "frequency_below_which_heat_is_carried_cm-1": {"50%": 56, "90%": 183}, "percent_of_heat_by_frequency_cm-1": {"0 to 50": 47, "50 to 100": 31, "100 to 150": 6, "150 to 200": 7, "200 to 250": 2, "250 to 300": 1, "300 to 350": 1, "over 350": 5}, "percent_of_heat_by_branch": {"1": 20, "2": 25, "3": 27, "4": 2, "5": 3, "6": 1, "7 to 60": 22}, "modes_that_carry_the_most_heat": [{"branch": 3, "at": "q = (1/9, 0, 0)", "equivalent_wavevectors": 2, "frequency_cm-1": 49, "speed_km_per_s": 5.8, "lifetime_ps": 32, "percent_of_heat": 4.4}, {"branch": 3, "at": "q = (1/9, 0, −1/5)", "equivalent_wavevectors": 2, "frequency_cm-1": 47, "speed_km_per_s": 6.0, "lifetime_ps": 30, "percent_of_heat": 4.2}, {"branch": 3, "at": "q = (0, 1/9, 1/5)", "equivalent_wavevectors": 4, "frequency_cm-1": 63, "speed_km_per_s": 5.5, "lifetime_ps": 16, "percent_of_heat": 3.1}, {"branch": 3, "at": "q = (1/9, 1/9, 0)", "equivalent_wavevectors": 4, "frequency_cm-1": 63, "speed_km_per_s": 5.6, "lifetime_ps": 14, "percent_of_heat": 3.0}, {"branch": 3, "at": "q = (1/9, 1/9, −1/5)", "equivalent_wavevectors": 4, "frequency_cm-1": 58, "speed_km_per_s": 5.6, "lifetime_ps": 15, "percent_of_heat": 2.9}, {"branch": 3, "at": "q = (0, 1/9, 0)", "equivalent_wavevectors": 2, "frequency_cm-1": 36, "speed_km_per_s": 5.2, "lifetime_ps": 29, "percent_of_heat": 2.7}, {"branch": 3, "at": "q = (0, 0, 1/5)", "equivalent_wavevectors": 2, "frequency_cm-1": 49, "speed_km_per_s": 5.7, "lifetime_ps": 20, "percent_of_heat": 2.7}, {"branch": 2, "at": "q = (0, 1/9, 0)", "equivalent_wavevectors": 2, "frequency_cm-1": 23, "speed_km_per_s": 3.5, "lifetime_ps": 56, "percent_of_heat": 2.4}], "heat_capacity_weighted_anharmonic_linewidth_percent_of_frequency": 3.1, "cubic_forces_at_classical_thermal_displacements_percent_of_harmonic": 16, "four_phonon_percent_of_heat_carrying_phonons_scattering": 6, "tunnelling_percent_of_conductivity": 12}, "ground_state": {"method": "r²SCAN", "program": "dft", "energy_above_hull_meV_per_atom": 24, "magnetic_order": "none"}, "notes_on_the_results": {"notes": ["The conductivity would be 5% higher without four-phonon scattering, and unchanged in the relaxation-time approximation.", "Our own correction for the longest sound waves, which phono3py's mesh samples poorly, gives 16% of the conductivity.", "The grains' walls are taken to scatter every phonon. The conductivity in grains includes 0.53 W/(m K) of tunnelling, which was calculated again with the walls' scattering added to the modes' widths. The values by axis within one grain include tunnelling.", "Tunnelling isn't calculated again for the mean values without four-phonon scattering and with one isotope of each element, but is held at 0.53 W/(m K).", "By the fitted force constants, the lowest optical mode at Γ is 85 cm⁻¹, with 83% of its kinetic energy on La; and the lowest mode of the waves that double the cell, at q = (0, 0, 1/2), is 63 cm⁻¹, moving the atoms mostly along a, with 58% of its kinetic energy on La, 20% on In and 14% on O. A mode can be low because its atoms are heavy, so these shares needn't show which atom is held most loosely.", "A separate calculation of its harmonic spectrum, by frozen waves, found no imaginary mode at its own wavevectors."]}, "run_times": {"this_property": ["Drawing of randomly displaced supercells: 2 s on 4 vCPUs (Intel Xeon).", "r²SCAN single point, 74 runs: from 6 s (80 atoms, 4 k-points) to 54 s (100 atoms, 6 k-points) on 16 vCPUs, summing to 21 min.", "r²SCAN DFPT permittivity and Born charges with their ground state (20 atoms, 36 k-points, further k-points of its own for the field's response): 23 s on 16 vCPUs (Intel Xeon).", "phono3py and FourPhonon, phonon Boltzmann transport with three-phonon scattering and randomly sampled four-phonon processes, after a fit of force constants to given forces (20 atoms, 405 three-phonon q-points): 4.6 min on 16 vCPUs (AMD EPYC).", "Together these used 6.9 vCPU-hours."]}}